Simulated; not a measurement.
{"formula": "Se", "space_group": "P3_121", "property": "point defect", "of": {"defect": "F on Se's site"}, "method": {"name": "HSE06 supercell at one k-point, with the atoms held where r²SCAN+rVV10 left them after a search in PBEsol, and corrected for its size", "program": "VASP 6.6.1, with our DFT code for the band gap and the permittivities, and pydefect 0.10.1 for the correction", "known_error": "Twenty donors' levels were 0.13 eV from measured ones on average, but the eight deeper than 0.1 eV were 0.3 off and the worst 1.2."}, "notes": ["Charges from +1 to −1 were calculated, in a supercell of 54 atoms whose images lie 12.5 Å apart. There, at one mean-value k-point, away from Γ, VASP relaxed ten defect structures with PBEsol, and then, with r²SCAN+rVV10, the best at each charge that the defect held. A relaxation stops, often at its first step in the second functional, once it is predicted to gain under 4 meV more in the first or 8 meV in the second, and that gain is counted. One that runs out of steps may have up to 50 meV left. The size correction (after Kumagai and Oba) uses a static permittivity of 9.9 to 15.6 by axis.", "Only the nearest neighbours are listed, so longer bonds may be left out."], "caution": "The crystal's structure or ground state is in some doubt; see the notes after the results.", "structure": {"cell": {"a": 4.299, "c": 5.036}, "sites": [["Se", "3a", 0.2282, 0, "1/3"]], "relaxed_in": "r²SCAN+rVV10", "starting_structure": "a measured one from the Crystallography Open Database"}, "values": {"host_band_gap_eV": 1.57, "stable_charges": [1, 0, -1], "transition_levels": [{"charges": "+1/0", "above_valence_band_eV": 0.37, "below_conduction_band_eV": 1.2}, {"charges": "0/-1", "above_valence_band_eV": 0.96, "below_conduction_band_eV": 0.61}]}, "ground_state": {"method": "r²SCAN+rVV10", "program": "our DFT code", "energy_above_hull_meV_per_atom": 0, "magnetic_order": "none"}, "notes_on_the_results": {"notes": ["VASP then ran HSE06 on three of the defect's structures and on the perfect cell, with the atoms held. Those are the states that were stable in r²SCAN or might become so, and the hybrid hasn't tested any other charge. The valence-band top is the perfect cell's highest level, moved by r²SCAN's step from its k-point to the true top, and the gap of 1.6 eV is HSE06's by our DFT code.", "As the Fermi level rises through the gap, the defect's charge goes from +1 to 0, then −1. (+1/0) lies 0.37 eV above the valence-band top and 1.20 eV below the conduction-band bottom. (0/−1) lies 0.96 eV above the valence-band top and 0.61 eV below the conduction-band bottom.", "Counting from the valence-band top, the study from r²SCAN+rVV10's energies, in the same gap, has (+1/0) at 0.23 eV; (0/−1) at 0.79 eV.", "At a charge of +1, it has 1 Se at 1.84 Å, where Se had 2 Se at 2.39 Å (of which 1 Se is now 3.25 Å away), and lies 0.8 Å off the site, and one Se atom has moved 0.7 Å away from the defect's site. At a charge of 0, with one unpaired electron and 61% of the atoms' spin on one Se, it has 1 Se at 1.86 Å, where Se had 2 Se at 2.39 Å (of which 1 Se is now 3.07 Å away), and lies 0.9 Å off the site. At a charge of −1, it has 1 Se at 1.86 Å, where Se had 2 Se at 2.39 Å (of which 1 Se is now 3.16 Å away), and lies 1.1 Å off the site.", "The remaining notes are on the crystal's structure and ground state.", "At its size, the gap in r²SCAN+rVV10 is typically 20 to 40% too narrow, by our tests, and can be under half the real one."]}, "run_times": {"this_property": ["Our DFT code, r²SCAN single point, 2 runs (3 atoms): 6 s (135 k-points) and 7 s (486 k-points) on 4 vCPUs (AMD EPYC).", "Our DFT code, r²SCAN single point with band energies, 6 runs (3 atoms): from 5 s (135 k-points, bands at 32 k-points) to 8 s (135 k-points, bands at 106 k-points) on 4 vCPUs (AMD EPYC), summing to 39 s.", "Our DFT code, HSE06 single point with band energies (3 atoms, 243 k-points, bands at 5 k-points): 43 s on 16 vCPUs (AMD EPYC).", "Our DFT code, r²SCAN DFPT Γ-point phonons, permittivity and Born charges with their ground state (3 atoms, 288 k-points, 12×12×12 k-mesh for the density and further k-points of its own for the field's response): 79 s on 4 vCPUs (AMD EPYC).", "pydefect, finite-size charge corrections, 11 runs: 2 to 3 s each on 4 vCPUs (AMD EPYC), summing to 28 s.", "Its runs, timed or not, include those on the perfect crystal, and the semilocal search for the defect's structures."]}}